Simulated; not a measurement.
{"formula": "PuTiO5", "space_group": "C2/m", "property": "effective masses", "method": {"name": "r²SCAN without spin–orbit coupling or phonons, as the bare bands' conductivity masses, averaged over each edge's carriers at 300 K", "program": "The DFT code and BoltzTraP2 26.3.1"}, "notes": ["A carrier's mass is the harmonic mean over directions.", "The distance to the next band is the least at one k-point, among the states within 0.1 eV of the edge.", "The moments are held in their order, which a real crystal may have lost at 300 K. Another order, even of nearly the same energy, can halve or double a heavy mass.", "Values are capped at 50 mₑ. A heavier mass is only rough, and the interpolation's noise can make it far too light.", "In reality an actinide's 5f bands are much changed by spin–orbit coupling and by correlation, which are left out, so the figures for any edge that is made of them are only a rough guide.", "The remaining notes are on the crystal's structure and ground state.", "A partly filled 5f shell has several states in r²SCAN, and a calculation can end in one that is up to 0.1 eV per atom above the lowest, with another gap and another ranking of the magnetic orders. An order of the 5f electrons can distort a crystal far more here than it really does: in our tests it strained a cubic one by 3.5%.", "r²SCAN puts the filled 5f levels of plutonium too high and the empty ones too low, so the real gap may be much wider than r²SCAN's, as it was by 1.5 to 2 eV in our tests of three dioxides.", "r²SCAN can choose the wrong magnetic order, or give one to a crystal that really has none."], "caution": "Some of these results are doubtful; see the notes after them.", "values": {"electron_mass_mₑ": 19, "electron_masses_by_direction_mₑ": {"along b": 8.6, "at 11° from the normal to the ab plane": 27, "at 11° from a": "over 50"}, "electron_density_of_states_mass_mₑ": 20, "effective_density_of_conduction_states_at_300_K_per_cm3": 2.3e+21, "distance_to_the_next_conduction_band_of_its_spin_eV": 0.41, "hole_mass_mₑ": 5.7, "hole_masses_by_direction_mₑ": {"along b": 2.0, "normal to the ab plane": 31, "along a": "over 50"}, "hole_density_of_states_mass_mₑ": 12, "effective_density_of_valence_states_at_300_K_per_cm3": 1.1e+21, "distance_to_the_next_valence_band_of_its_spin_eV": 0.24}, "structure": {"cell": {"a": 9.956, "b": 3.71, "c": 6.292, "beta": 129.17}, "sites": [["Pu", "2a", 0, 0, 0], ["Ti", "2d", 0, 0.5, 0.5], ["O", "2c", 0, 0, 0.5], ["O", "4i", 0.2322, 0, 0.2825], ["O", "4i", 0.4637, 0, 0.1614]], "relaxed_in": "r²SCAN", "starting_structure": "a calculated one from the Alexandria database"}, "ground_state": {"method": "r²SCAN", "program": "dft", "energy_above_hull_meV_per_atom": 94, "magnetic_order": "antiferromagnetic"}, "notes_on_the_results": {"notes": ["Electrons: 8.59 mₑ along b, 27.3 at 11° from the normal to the ab plane and 250 at 11° from a, with a harmonic mean of 19.1. Their density-of-states mass, with all bands and valleys, is 20.2 mₑ. At the edge's own wavevector, the next band of its spin lies 0.49 eV higher. Among the states within 0.1 eV of the edge, that vertical distance falls to about 0.41 eV.", "Holes: 2.03 mₑ along b, 31.0 normal to the ab plane and 190 along a, with a harmonic mean of 5.66. Their density-of-states mass, with all bands and valleys, is 12.4 mₑ. At the edge's own wavevector, the next band of its spin lies 0.41 eV lower. Among the states within 0.1 eV of the edge, that vertical distance falls to about 0.24 eV.", "The gap of these bands, 1.08 eV, is well under HSE06's, 2.46, so their edges may be other states than the real ones, or have other shapes.", "The magnetic cell is twice as large as the crystal's primitive cell. That folds the bands, so the next band can be the same one, brought from another wavevector.", "The remaining notes are on the crystal's structure and ground state.", "The crystal's relaxation began in space group Immm with 7 atoms in the primitive cell, and didn't keep that symmetry.", "The ground state's moments on plutonium are the spins alone, without the orbital moments that spin–orbit coupling brings. The real moments on plutonium, and their order, may be quite different, or they may vanish."], "on_the_method": {"known_error": "We have no test on magnets or on bands as narrow as its electrons' and holes', whose masses depend strongly on the functional, and whose real carriers often hop as small polarons."}}, "run_times": {"this_property": ["r²SCAN single point with band energies, 6 runs (14 atoms, 200 k-points, spin-polarised): from 27 s (bands at 2 k-points) to 84 s (bands at 320 k-points) on 16 vCPUs, summing to 5.1 min.", "BoltzTraP2, band interpolation and Boltzmann transport (14 atoms, 8 bands, 451 irreducible k-points): 9 s on 4 vCPUs (AMD EPYC).", "Together these used 82 vCPU-minutes."]}}